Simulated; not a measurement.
{"formula": "W3MoSe4S4", "space_group": "P3m1", "property": "Seebeck coefficient against doping and temperature", "of": {"carriers": "electrons"}, "method": {"name": "Boltzmann equation at a constant relaxation time, on r²SCAN's bands with spin–orbit coupling and without rVV10", "program": "The DFT code and BoltzTraP2 26.3.1", "known_error": "In our tests on 18 doped crystals with gaps under 1 eV in r²SCAN, it missed 76 measured coefficients by 24 μV/K in the median, and nine in ten by under 100. Our checks add no k-points between the lines that a note describes, so a value can occasionally be off by several times what they show, above all where many bands cross near an edge, as in a supercell."}, "notes": ["Each mass is that of one parabolic band with as many electrons and the same conductivity or Seebeck coefficient. Those are of the electrons alone, and count the undoped crystal's own among them.", "While one sign of carrier conducts, the coefficient depends on how the relaxation time changes with energy, and not on its length. The second set of values has scattering in proportion to the density of states, which in doped crystals missed measurements by more, nearly always falling short, and sometimes had the wrong sign.", "Doping only moves the Fermi level in the static crystal's bands, which is crude at 10²¹ per cm³. Phonon drag and polarons are left out, and whether the crystal can be so doped or so heated isn't calculated.", "The remaining notes are on the crystal's structure and ground state.", "With spin–orbit coupling a gap in r²SCAN+rVV10 is usually too narrow, so it needn't be nearer the real one than the gap without."], "caution": "Some of these results are doubtful; see the notes after them.", "values": {"net_doping_per_cm3": [1e+18, 1e+19, 1e+20, 1e+21], "seebeck_coefficient_microvolt_per_K": {"300 K": [-503, -306, -115, -43], "600 K": [-572, -378, -186, -79], "900 K": [-340, -428, -246, -110]}, "seebeck_coefficient_with_scattering_by_density_of_states_microvolt_per_K": {"300 K": [-483, -287, -103, 3], "600 K": [-538, -345, -147, 7], "900 K": [-204, -365, -181, -13]}, "seebeck_coefficient_by_axis_microvolt_per_K": {"a": {"300 K": [-503, -306, -115, -42], "600 K": [-571, -377, -184, -76], "900 K": [-343, -425, -243, -106]}, "c": {"300 K": [null, -953, -700, -71], "600 K": [-903, -723, -490, null], "900 K": [null, -634, -451, null]}}, "conductivity_over_relaxation_time_1e18_per_ohm_m_s": {"300 K": [0.059, 0.59, 5.9, 41], "600 K": [0.056, 0.56, 5.4, 39], "900 K": [0.11, 0.51, 4.8, 36]}, "conductivity_over_relaxation_time_by_axis_1e18_per_ohm_m_s": {"a": {"300 K": [0.089, 0.89, 8.8, 59], "600 K": [0.084, 0.84, 8.1, 56], "900 K": [0.16, 0.75, 7.1, 52]}, "c": {"300 K": [null, 0.00011, 0.0032, 4.9], "600 K": [0.00053, 0.0054, 0.082, null], "900 K": [0.0052, 0.019, 0.22, null]}}, "undoped_seebeck_coefficient_microvolt_per_K": {"600 K": -200, "900 K": -163}, "undoped_seebeck_coefficient_with_scattering_by_density_of_states_microvolt_per_K": {"600 K": 41, "900 K": -20}, "undoped_seebeck_coefficient_by_axis_microvolt_per_K": {"a": {"600 K": -206, "900 K": -169}, "c": {"600 K": 462, "900 K": null}}, "undoped_conductivity_over_relaxation_time_1e18_per_ohm_m_s": {"600 K": 0.0051, "900 K": 0.09}, "undoped_conductivity_over_relaxation_time_by_axis_1e18_per_ohm_m_s": {"a": {"600 K": 0.0076, "900 K": 0.13}, "c": {"600 K": 0.00013, "900 K": 0.0053}}, "undoped_carriers_of_each_sign_per_cm3": {"600 K": 5.5e+16, "900 K": 1.1e+18}, "fermi_level_above_the_conduction_band_bottom_eV": {"300 K": [-0.09, -0.03, 0.06, 0.3], "600 K": [-0.23, -0.11, 0.03, 0.28], "900 K": [-0.35, -0.21, -0.02, 0.26]}, "conductivity_mass_in_electron_masses": {"300 K": [0.48, 0.48, 0.48, 0.69], "600 K": [0.5, 0.5, 0.52, 0.72], "900 K": [0.56, 0.57, 0.59, 0.78]}, "seebeck_mass_in_electron_masses": {"300 K": [1.1, 1.1, 0.92, 1.4], "600 K": [0.95, 0.94, 0.91, 1.4], "900 K": [1.0, 1.0, 1.0, 1.3]}, "highest_power_factor_over_relaxation_time_1e10_W_per_m_K2_s": {"300 K": 8.6, "600 K": 24, "900 K": 43}, "doping_at_that_power_factor_per_cm3": {"300 K": 5e+19, "600 K": 1e+21, "900 K": 1e+21}, "seebeck_coefficient_at_that_power_factor_microvolt_per_K": {"300 K": -164, "600 K": -79, "900 K": -110}, "with_a_coefficient_of_at_least_100_microvolt_per_K": {"highest_power_factor_over_relaxation_time_1e10_W_per_m_K2_s": {"600 K": 20}, "doping_at_that_power_factor_per_cm3": {"600 K": 4e+20}, "seebeck_coefficient_at_that_power_factor_microvolt_per_K": {"600 K": -100}}, "gap_of_these_bands_eV": 0.73}, "structure": {"cell": {"a": 3.232, "c": 25.643}, "sites": [["W", "1a", 0, 0, 0], ["W", "1a", 0, 0, 0.4918], ["W", "1b", "1/3", "2/3", 0.2501], ["Mo", "1b", "1/3", "2/3", 0.7416], ["Se", "1a", 0, 0, 0.6759], ["Se", "1a", 0, 0, 0.8072], ["Se", "1b", "1/3", "2/3", 0.0659], ["Se", "1b", "1/3", "2/3", 0.9341], ["S", "1a", 0, 0, 0.1899], ["S", "1a", 0, 0, 0.3102], ["S", "1b", "1/3", "2/3", 0.4316], ["S", "1b", "1/3", "2/3", 0.5519]], "relaxed_in": "r²SCAN+rVV10", "starting_structure": "a calculated one from the Alexandria database"}, "ground_state": {"method": "r²SCAN+rVV10", "program": "dft", "energy_above_hull_meV_per_atom": 14, "magnetic_order": "none"}, "notes_on_the_results": {"notes": ["The undoped crystal's own electrons and holes change the coefficient by 10 μV/K or more up to 10¹⁸ per cm³ at 900 K, and the second set's often at heavier doping and lower temperature too. Those values hang on the gap, and on giving electrons and holes the same relaxation time. r²SCAN usually makes a gap too narrow. HSE06 gives these bands a gap of 0.95 eV.", "The bands have a gap of 0.73 eV, against a gap of 0.88 eV without spin–orbit coupling.", "The sums count the calculated bands' states within 1.2 eV of the band edges, with BoltzTraP2's limit on the Fermi function's argument (fd._FD_XMAX) set to 60. For the second set, our script finds the mean squared velocity at each energy in bins of 0.005 meV, on up to eight randomly shifted k-meshes.", "BoltzTraP2 interpolated the bands from 615 k-points that symmetry leaves distinct, and misses further points near the edges by about 1 meV. The crystal's lattice planes lie up to 25.6 Å apart, so each k-point near a band edge was put on a line of 16 across the zone, at right angles to those planes. As a check, the sums were repeated with lines of half as many, and with a Fourier series that is smoother from one line to the next, each time with other random shifts. That changes the given tables of Seebeck coefficients and conductivities by 5% or less, with a coefficient's size taken as at least 86 μV/K and at most 500. Any that it changes by over 5%, or doesn't give, is null, as is an axis's coefficient wherever its conductivity is. So is any mass or power factor that rests on one, or itself changes by over 10%, or whose best doping isn't settled.", "The undoped values hang on the gap, and the coefficient above all on the assumption that electrons and holes have the same relaxation time. At 600 K the two sets disagree even in its sign, so the bands alone don't settle it. At 600 K they hold only for a perfect crystal, since a real one's defects can outnumber so few carriers. At 300 K so few carriers cross the gap that they aren't given.", "The values without an axis are for grains of all orientations side by side. It can conduct under 5% as well along c as it does at best, so the coefficient there is of little use, and a few carriers of the other sign can set it.", "The highest power factor is sought among the dopings of 10¹⁷ to 10²¹ per cm³ that give the coefficient the carriers' own sign, and leave the Fermi level within 0.5 eV of the gap. At 600 and 900 K it is still rising at one of those limits. At 600 K its coefficient is under 100 μV/K in size, so the carriers' own conduction of heat would leave a poor thermoelectric.", "The remaining notes are on the crystal's structure and ground state.", "The crystal's relaxation moved far from the starting structure.", "At its size, the gap in r²SCAN+rVV10 is typically 20 to 40% too narrow, by our tests, and can be under half the real one."]}, "run_times": {"this_property": ["r²SCAN single point, 2 runs (12 atoms): 8 s (49 k-points) and 17 s (225 k-points) on 4 vCPUs (AMD EPYC).", "r²SCAN single point with band energies (12 atoms, 144 k-points, bands at 122 k-points): 20 s on 16 vCPUs (AMD EPYC).", "r²SCAN single point with band energies (12 atoms, 144 k-points, bands at 21 k-points): 25 s on 4 vCPUs (AMD EPYC).", "r²SCAN+SOC single point with band energies, 3 runs (12 atoms, 144 k-points): from 28 s (bands at 27 k-points) to 47 s (bands at 63 k-points) on 16 vCPUs (Intel Xeon), summing to 1.8 min.", "r²SCAN+SOC single point with band energies, 3 runs (12 atoms, 144 k-points): from 3.0 min (bands at 180 k-points) to 5.3 min (bands at 179 k-points) on 16 vCPUs (Intel Xeon), summing to 12 min.", "BoltzTraP2, band interpolation and Boltzmann transport, 3 runs (12 atoms, 20 bands): from 40 s (315 irreducible k-points) to 2.2 min (615 irreducible k-points) on 4 vCPUs (Intel Xeon), summing to 4.7 min.", "Together these used 4.0 vCPU-hours."]}}